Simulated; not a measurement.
{"formula": "SrSi7P10", "space_group": "P1", "property": "point defect", "of": {"defect": "interstitial H"}, "method": {"name": "r²SCAN supercell at one k-point, searched from several starting structures in PBEsol, corrected for its size, and set against HSE06's band edges", "program": "VASP 6.6.1, with our DFT code for the band edges and the permittivity, and pydefect 0.10.1 for the correction", "known_error": "Hydrogen's levels were 0.07 eV from measured ones on average in eight semiconductors; formation energies were 0.5 eV off for Schottky and Frenkel pairs, nearly all in halides, and a like calculation of neutral oxygen vacancies was 0.8 eV off."}, "notes": ["Charges from +1 to −1 were calculated, in a supercell of 54 atoms whose images lie 9.5 Å apart. There, at one mean-value k-point, away from Γ, VASP relaxed eleven defect structures with PBEsol, and then, with r²SCAN, the best at each charge that the defect held. A relaxation stops, often at its first step in the second functional, once it is predicted to gain under 4 meV more in the first or 8 meV in the second, and that gain is counted. One that runs out of steps may have up to 50 meV left. The size correction (after Kumagai and Oba) uses a static permittivity of 14.8 to 19.0 by axis.", "Only its likeliest places were calculated, so a lower one may have been missed. Only the nearest neighbours are listed, so longer bonds may be left out."], "structure": {"cell": {"a": 6.185, "b": 8.095, "c": 8.193, "alpha": 106.77, "beta": 99.14, "gamma": 105.19}, "sites": [["Sr", "1a", -0.0001, 0.0031, 0.0009], ["Si", "1a", 0.0431, 0.8233, 0.4481], ["Si", "1a", 0.2342, 0.5837, 0.0865], ["Si", "1a", 0.4197, 0.2963, 0.7406], ["Si", "1a", 0.4875, 0.6384, 0.5226], ["Si", "1a", 0.5702, 0.0096, 0.363], ["Si", "1a", 0.6662, 0.3803, 0.1713], ["Si", "1a", 0.9501, 0.4617, 0.6196], ["P", "1a", 0.1027, 0.3513, 0.8182], ["P", "1a", 0.2136, 0.7252, 0.6468], ["P", "1a", 0.28, 0.092, 0.4569], ["P", "1a", 0.3508, 0.4269, 0.2509], ["P", "1a", 0.443, 0.8462, 0.081], ["P", "1a", 0.5452, 0.1608, 0.9139], ["P", "1a", 0.6722, 0.5546, 0.7285], ["P", "1a", 0.7579, 0.9046, 0.5586], ["P", "1a", 0.8392, 0.2518, 0.3473], ["P", "1a", 0.9161, 0.6389, 0.1644]], "relaxed_in": "r²SCAN", "starting_structure": "a calculated one from the Open Quantum Materials Database"}, "values": {"host_band_gap_eV": 1.36, "stable_charges": [1, 0], "transition_levels": [{"charges": "+1/0", "above_valence_band_eV": 1.34, "below_conduction_band_eV": 0.02, "kind": "shallow donor"}], "formation_energy_with_fermi_level_at_valence_band_top_eV": {"+1": -0.11, "0": 1.23, "-1": 2.6}, "formation_energy_with_fermi_level_in_mid_gap_eV": 0.57, "growth_for_these_energies": {"favours_the_defect": "most", "chemical_potentials_from_elements_at_0_K_eV": {"H": -0.71}, "in_equilibrium_with": ["H₂ gas at 1000 K and 1 bar"]}}, "ground_state": {"method": "r²SCAN", "program": "our DFT code", "energy_above_hull_meV_per_atom": 0, "magnetic_order": "none"}, "notes_on_the_results": {"notes": ["Aligned by the mean electrostatic potential, HSE06's valence-band top lies 0.28 eV below r²SCAN's, and its conduction-band bottom 0.08 eV above r²SCAN's, whose gap is 1.00 eV with the supercell's settings. Unless it is said below, a deep level stays put while those edges move, so its depth changes by that edge's shift.", "The level (+1/0) is shallow: no deeper state of its electron was found by a search that began in PBEsol, and a hydrogen-like model with a calculated band mass of 0.38 free-electron masses binds it by roughly 0.019 eV. No negative state was found to be stable in the gap (though −1 misses by under 0.01 eV).", "At a charge of +1, it has 1 P at 1.40 Å.", "At a charge of −1 it or the atoms near it can rearrange, but the best such structure that was found misses being stable by 0.00 eV where it comes nearest: it has 3 Si at 1.83 to 2.01 Å.", "H₂ is taken as no richer than at 1000 K and 1 bar, and all else is at 0 K. With the Fermi level less than 0.11 eV above the valence-band top its energy is below zero, so it would form until it had pushed the Fermi level back.", "The remaining notes are on the crystal's structure and ground state.", "At its size, the gap in r²SCAN is typically 20 to 40% too narrow, by our tests, and can be under half the real one."]}, "run_times": {"this_property": ["Our DFT code, r²SCAN single point (18 atoms, 36 k-points): 31 s on 4 vCPUs (AMD EPYC).", "Our DFT code, HSE06 single point with band energies (18 atoms, 45 k-points, bands at 5 k-points): 3.4 min on 32 vCPUs (AMD EPYC).", "Our DFT code, r²SCAN single point with band energies (18 atoms, 60 k-points, bands at 4 k-points): 13 s on 16 vCPUs (AMD EPYC).", "Our DFT code, r²SCAN DFPT Γ-point phonons, permittivity and Born charges with their ground state (18 atoms, 80 k-points, further k-points of its own for the field's response): 3.3 min on 16 vCPUs (AMD EPYC).", "pydefect, finite-size charge corrections, 11 runs: 2 to 3 s each on 4 vCPUs, summing to 25 s.", "Its runs, timed or not, include those on the perfect crystal, and any on an element, but not those behind its hull of competing phases."]}}